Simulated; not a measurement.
{"formula": "BaLaAgS3", "space_group": "Cmcm", "property": "phonon spectrum", "method": {"name": "harmonic phonons by finite displacements in r²SCAN+rVV10", "program": "Our DFT code for the forces and phonopy 4.13 for the interpolation, with our own scripts for the force constants and sums", "known_error": "In our tests of r²SCAN, 11 of 136 crystals with a measured structure had an imaginary mode, and in 7 crystals whose lowest mode was at 20i to 73i cm⁻¹, VASP's lay within 9 cm⁻¹ of it."}, "notes": ["The force constants are from frozen waves at 6 distinct wavevectors, on a superlattice that is at least 8 Å across.", "The LO–TO splitting is from Born charges and ε∞ found by perturbation theory in our DFT code with r²SCAN.", "The optical frequencies at Γ are without the shift of the longitudinal modes.", "The zone's boundary is listed only where a wave doubles the cell.", "The dispersion's lines are in the reciprocal axes of the conventional cell, and run from Γ up to the wave that doubles the primitive cell. A point with * is interpolated, which is least sure for the lowest branches, and can make a real mode imaginary. At ζ = 0 the longitudinal modes have their shift for that direction. On a superlattice under 10 Å across, a low mode with * can be off by half or more, as one was in our test of HfVGe.", "A negative frequency is an imaginary one.", "Wavevectors q are in the reciprocal axes of the conventional cell. After ≡ comes the shortest equivalent one.", "The remaining notes are on the crystal's structure and ground state.", "r²SCAN+rVV10 puts Cu's and Ag's filled d levels too high, so such a compound's gap is typically 0.6 to 1.1 eV too narrow, and can close."], "caution": "Some of these results are doubtful; see the notes after them.", "structure": {"cell": {"a": 4.239, "b": 13.673, "c": 10.716}, "sites": [["Ag", "4c", 0, 0.4719, 0.25], ["Ba", "4c", 0, 0.7474, 0.25], ["La", "4a", 0, 0, 0], ["S", "4c", 0, 0.0796, 0.25], ["S", "8f", 0, 0.3615, 0.0614]], "relaxed_in": "r²SCAN+rVV10", "starting_structure": "a calculated one from the Open Quantum Materials Database"}, "values": {"has_imaginary_modes": true, "most_imaginary_frequency_cm-1": -16, "most_imaginary_at": "q = (1, 0, 0) ≡ (0, 1, 0)", "highest_frequency_cm-1": 283, "optical_frequencies_at_gamma_cm-1": [51, 56, 57, 61, 69, 79, 81, 82, 83, 87, 88, 102, 107, 115, 136, 164, 167, 174, 187, 188, 197, 211, 217, 217, 226, 230, 232, 241, 245, 253, 256, 271, 275], "highest_longitudinal_frequency_at_gamma_cm-1": 283, "frequencies_at_zone_boundary_cm-1": {"q = (1, 0, 0) ≡ (0, 1, 0)": [-16, 41, 49, 53, 62, 66, 67, 67, 71, 74, 76, 82, 83, 88, 100, 104, 110, 148, 169, 170, 176, 182, 185, 196, 205, 215, 221, 230, 231, 233, 243, 256, 264, 272, 275, 277], "q = (0, 0, 1/2)": [24, 24, 35, 35, 53, 53, 77, 77, 77, 77, 80, 80, 87, 87, 110, 110, 118, 118, 166, 166, 187, 187, 198, 198, 214, 214, 231, 231, 231, 231, 249, 249, 264, 264, 280, 280], "q = (1, 0, 1/2) ≡ (0, 1, 1/2)": [34, 34, 56, 56, 63, 63, 67, 67, 72, 72, 81, 81, 87, 87, 93, 93, 128, 128, 170, 170, 184, 184, 192, 192, 208, 208, 224, 224, 232, 232, 254, 254, 268, 268, 277, 277], "q = (1/2, 1/2, 0)": [45, 48, 64, 68, 72, 74, 76, 77, 79, 82, 88, 91, 94, 102, 112, 132, 133, 143, 177, 177, 185, 186, 194, 202, 210, 220, 224, 234, 235, 241, 244, 246, 250, 267, 270, 271], "q = (1/2, 1/2, 1/2)": [47, 47, 67, 67, 74, 74, 76, 76, 81, 81, 89, 89, 102, 102, 121, 121, 137, 137, 177, 177, 185, 185, 198, 198, 214, 214, 232, 232, 238, 238, 244, 244, 261, 261, 270, 270]}, "dispersion_cm-1": {"(ζ, 0, 0)": {"ζ = 0": [0, 0, 0, 51, 56, 57, 61, 69, 79, 81, 82, 83, 87, 88, 102, 107, 115, 136, 164, 174, 187, 188, 197, 211, 217, 217, 222, 226, 230, 241, 245, 253, 256, 271, 275, 278], "ζ = 1/2*": [45, 48, 66, 69, 70, 74, 75, 78, 79, 83, 88, 91, 94, 105, 107, 133, 138, 139, 177, 177, 185, 187, 195, 201, 210, 219, 224, 232, 237, 242, 242, 243, 253, 268, 270, 270], "ζ = 1": [-16, 41, 49, 53, 62, 66, 67, 67, 71, 74, 76, 82, 83, 88, 100, 104, 110, 148, 169, 170, 176, 182, 185, 196, 205, 215, 221, 230, 231, 233, 243, 256, 264, 272, 275, 277]}, "(0, ζ, 0)": {"ζ = 0": [0, 0, 0, 51, 56, 57, 61, 69, 79, 81, 82, 84, 87, 88, 102, 107, 129, 136, 164, 167, 174, 187, 188, 197, 217, 217, 226, 230, 232, 241, 245, 253, 254, 271, 275, 278], "ζ = 1/2*": [11, 31, 43, 44, 55, 58, 59, 70, 74, 78, 82, 83, 84, 92, 96, 108, 120, 142, 166, 169, 176, 185, 186, 196, 211, 219, 219, 230, 232, 237, 244, 255, 260, 272, 275, 277], "ζ = 1": [-16, 41, 49, 53, 62, 66, 67, 67, 71, 74, 76, 82, 83, 88, 100, 104, 110, 148, 169, 170, 176, 182, 185, 196, 205, 215, 221, 230, 231, 233, 243, 256, 264, 272, 275, 277]}, "(0, 0, ζ)": {"ζ = 0": [0, 0, 0, 55, 56, 57, 61, 69, 79, 81, 82, 83, 88, 92, 102, 107, 115, 136, 164, 167, 187, 188, 197, 199, 211, 217, 226, 230, 232, 241, 243, 253, 256, 271, 275, 283], "ζ = 1/4*": [10, 18, 30, 44, 49, 59, 66, 73, 79, 81, 81, 84, 86, 90, 105, 110, 114, 130, 165, 167, 187, 188, 197, 199, 212, 217, 226, 230, 232, 237, 245, 253, 258, 269, 277, 282], "ζ = 1/2": [24, 24, 35, 35, 53, 53, 77, 77, 77, 77, 80, 80, 87, 87, 110, 110, 118, 118, 166, 166, 187, 187, 198, 198, 214, 214, 231, 231, 231, 231, 249, 249, 264, 264, 280, 280]}}, "density_of_states": {"bin_width_cm-1": 20, "percent_of_modes": [0, 2, 7, 14, 14, 7, 5, 0, 5, 11, 6, 11, 8, 9, 0], "percent_imaginary": "<0.1"}, "mean_frequency_cm-1": null, "zero_point_energy_meV_per_atom": null, "vibrational_entropy_J_per_K_mol_atoms": null, "isochoric_heat_capacity_J_per_K_mol_atoms": null}, "ground_state": {"method": "r²SCAN+rVV10", "program": "our DFT code", "energy_above_hull_meV_per_atom": 0, "magnetic_order": "none"}, "notes_on_the_results": {"notes": ["There are imaginary modes at 1 of the 6 wavevectors that were calculated. The lowest calculated mode is 16i cm⁻¹ at the zone-boundary point q = (1, 0, 0) ≡ (0, 1, 0). It has 48% of its kinetic energy on Ba, 26% on La, 16% on S and 10% on Ag, and moves the atoms mostly along c. Ba moves furthest. So the crystal would probably distort at 0 K, unless zero-point motion prevents it. Heat can make such a structure stable, which harmonic phonons can't show.", "The sums over the modes don't count as values, since they need every mode to be real. With every imaginary mode taken as a real one of the same size, the sums over the zone give a mean frequency of 153 cm⁻¹, a zero-point energy of 28.5 meV per atom, and at 298 K an entropy of 37.1 and a heat capacity of 23.6 J/(K·mol of atoms). The lowest gap in the spectrum runs from 148 to 164 cm⁻¹."]}, "run_times": {"this_property": ["Our DFT code, r²SCAN+rVV10 single point (12 atoms, 96 k-points): 18 s on 4 vCPUs (AMD EPYC).", "Our DFT code, r²SCAN+rVV10 single point, 56 runs: from 12 s (12 atoms, 96 k-points) to 44 s (24 atoms, 48 k-points) on 16 vCPUs (AMD EPYC), summing to 24 min.", "Our DFT code, r²SCAN DFPT permittivity and Born charges with their ground state (12 atoms, 81 k-points, further k-points of its own for the field's response): 28 s on 16 vCPUs (AMD EPYC).", "phonopy, phonon spectrum and thermal properties from given force constants (12 atoms): 3 s on 4 vCPUs (AMD EPYC).", "phonopy, phonon density of states from given force constants (12 atoms): 3 s on 4 vCPUs (AMD EPYC).", "phonopy, phonon dispersion from given force constants (12 atoms): 2 s on 4 vCPUs (AMD EPYC).", "Together these used 6.6 vCPU-hours."]}}